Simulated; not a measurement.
{"formula": "Ba4Ag3Zn", "space_group": "Pmm2", "property": "orbital make-up of the electronic states", "method": {"name": "r²SCAN, with Löwdin's projections of the states", "program": "our DFT code", "known_error": "In our tests on 61 crystals, our DFT code and VASP agreed within 0.05 eV on a centre and 1 point on a share nine times in ten, but another choice of orbitals often changes a share by 10 to 60% of itself, and typically moves a centre by 0.1 eV, or by 0.3 for an early metal's d and 0.7 for a metal's p."}, "notes": ["Our DFT code projects the states on free atoms' orbitals, made orthogonal by Löwdin's method, and our own script averages over energy, so counts and shares are approximate.", "A shell's centre is the mean energy of the middle 80% of its filled states, over all its element's atoms, and its marks are the means around their 10% and 90% points. Its count includes its share of the bonds, so a formally empty shell has one too.", "In our tests against measurement (in arXiv:1505.05245 and arXiv:2007.11150), r²SCAN put the d states of Zn and Cd 1.6 to 3.2 eV too high.", "Energies are from the Fermi level, and states are counted down to −12 eV, or −17 for Ba 5p and Zn 3d. A shell may have gaps between its marks, so its centre is a mean and needn't be a level. Weight in a distant band can pull a mark far out, and the centre too.", "Densities of states are of both spins, and are converged to about 5%, except beside narrow peaks and in dips. Those at the Fermi level are averaged over about 0.1 eV, so beside a steep edge they take in its tail.", "The rest of the states lies in shells that aren't named, such as most elements' outer s, or in no orbital, as between the atoms. Most metals' empty p shells aren't projected on, so their neighbours' counts and shares take in part of that weight.", "The empty d shell of Ba is projected on for the shares, and not for the counts.", "The d shell of Ba is wide enough to take in part of the neighbours' states, so its weight at the Fermi level can be too high.", "These states are calculated without spin–orbit coupling, which would split Ba 5p."], "structure": {"cell": {"a": 4.704, "b": 4.95, "c": 12.474}, "sites": [["Ba", "1a", 0, 0, 0], ["Ba", "1b", 0, 0.5, 0.2781], ["Ba", "1c", 0.5, 0, 0.501], ["Ba", "1d", 0.5, 0.5, 0.7776], ["Ag", "1a", 0, 0, 0.7034], ["Ag", "1b", 0, 0.5, 0.5743], ["Ag", "1c", 0.5, 0, 0.1959], ["Zn", "1d", 0.5, 0.5, 0.0805]], "relaxed_in": "r²SCAN", "starting_structure": "a calculated one from the Alexandria database"}, "values": {"filled_shells": {"Ba 5p": {"electrons_per_atom": 6.0, "centre_eV": -14.45, "lower_mark_eV": -14.7, "upper_mark_eV": -14.3}, "Ag 4d": {"electrons_per_atom": 9.9, "centre_eV": -4.97, "lower_mark_eV": -5.4, "upper_mark_eV": -4.5}, "Zn 3d": {"electrons_per_atom": 10.0, "centre_eV": -7.34, "lower_mark_eV": -7.4, "upper_mark_eV": -7.3}}, "states_at_the_fermi_level_per_eV_per_atom": 0.79, "mean_states_per_eV_per_atom_in_ranges_from_the_fermi_level": {"−1.5 to 0 eV": 0.42, "−0.3 to 0 eV": 0.74, "0 to 0.3 eV": 0.8, "0 to 1.5 eV": 1.21}, "shares_at_the_fermi_level_percent": {"Ba 5d": 66, "Ag 4d": 1, "the rest": 32}, "states_at_the_fermi_level_per_eV_per_atom_of_its_element": {"Ba 5d": 1.04, "Ag 4d": 0.028, "Zn 3d": 0.005}}, "ground_state": {"method": "r²SCAN", "program": "our DFT code", "energy_above_hull_meV_per_atom": 12, "magnetic_order": "none"}, "notes_on_the_results": {"notes": ["Within 1.5 eV of the Fermi level the density of states, per eV and atom and averaged over about 0.1 eV, is highest (1.76) at +1.00 eV. Within 1.5 eV of the Fermi level it is lowest (0.065) at −1.35 eV."]}, "run_times": {"this_property": ["Our DFT code, r²SCAN single point with density of states, 2 runs (8 atoms, 168 k-points, 1,092-point k-mesh for the density of states): 53 to 60 s each on 16 vCPUs (AMD EPYC).", "Of these, the runs added for the analysis of the shells (methods run: r²SCAN) used 16 vCPU-minutes.", "Of these, the runs added for the analysis of the Fermi level (methods run: r²SCAN) used 14 vCPU-minutes.", "A calculation may also rest on runs that weren't added for it."]}}